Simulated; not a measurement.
{"formula": "MnRh2Pt", "space_group": "I-4m2", "property": "orbital make-up of the electronic states", "method": {"name": "r²SCAN, with Löwdin's projections of the states", "program": "our DFT code", "known_error": "In our tests on 61 crystals, our DFT code and VASP agreed within 0.05 eV on a centre and 1 point on a share nine times in ten, but another choice of orbitals often changes a share by 10 to 60% of itself, and typically moves a centre by 0.1 eV, or by 0.3 for an early metal's d and 0.7 for a metal's p."}, "notes": ["Our DFT code projects the states on free atoms' orbitals, made orthogonal by Löwdin's method, and our own script averages over energy, so counts and shares are approximate.", "A shell's centre is the mean energy of the middle 80% of its filled states, over all its element's atoms, and its marks are the means around their 10% and 90% points. Its count includes its share of the bonds, so a formally empty shell has one too.", "Energies are from the Fermi level, and states are counted down to −12 eV. A shell may have gaps between its marks, so its centre is a mean and needn't be a level. Weight in a distant band can pull a mark far out, and the centre too.", "Densities of states are of both spins, and are converged to about 5%, except beside narrow peaks and in dips. Those at the Fermi level are averaged over about 0.1 eV, so beside a steep edge they take in its tail.", "The rest of the states lies in shells that aren't named, such as most elements' outer s, or in no orbital, as between the atoms. Most metals' empty p shells aren't projected on, so their neighbours' counts and shares take in part of that weight.", "These states are calculated without spin–orbit coupling, which would split Pt 5d.", "The remaining notes are on the crystal's structure and ground state.", "r²SCAN can give a metal moments that are too large, or that the real one lacks, and can choose the wrong order."], "values": {"filled_shells": {"Mn 3d": {"electrons_per_atom": 5.5, "centre_eV": -2.92, "lower_mark_eV": -5.2, "upper_mark_eV": -1.0}, "Rh 4d": {"electrons_per_atom": 8.3, "centre_eV": -2.73, "lower_mark_eV": -5.4, "upper_mark_eV": -0.6}, "Pt 5d": {"electrons_per_atom": 8.9, "centre_eV": -3.79, "lower_mark_eV": -5.6, "upper_mark_eV": -1.1}}, "states_at_the_fermi_level_per_eV_per_atom": 0.78, "mean_states_per_eV_per_atom_in_ranges_from_the_fermi_level": {"−1.5 to 0 eV": 1.22, "−0.3 to 0 eV": 1.06, "0 to 0.3 eV": 0.69, "0 to 1.5 eV": 0.64}, "shares_at_the_fermi_level_percent": {"Rh 4d": 64, "Pt 5d": 17, "Mn 3d": 9, "the rest": 10}, "states_at_the_fermi_level_per_eV_per_atom_of_its_element": {"Mn 3d": 0.29, "Rh 4d": 0.99, "Pt 5d": 0.55}}, "structure": {"cell": {"a": 3.838, "c": 7.706}, "sites": [["Mn", "2a", 0, 0, 0], ["Rh", "2b", 0, 0, 0.5], ["Rh", "2c", 0, 0.5, 0.25], ["Pt", "2d", 0, 0.5, 0.75]], "relaxed_in": "r²SCAN", "starting_structure": "a calculated one from the Alexandria database"}, "ground_state": {"method": "r²SCAN", "program": "our DFT code", "energy_above_hull_meV_per_atom": 50, "magnetic_order": "antiferromagnetic"}, "notes_on_the_results": {"notes": ["Within 1.5 eV of the Fermi level the density of states, per eV and atom and averaged over about 0.1 eV, is highest (1.57) at the lower end of that range. Within 1.5 eV of the Fermi level it is lowest (0.17) at +1.35 eV."]}, "run_times": {"this_property": ["Our DFT code, r²SCAN single point with density of states (8 atoms, 405 k-points, 2,601-point k-mesh for the density of states, spin-polarised): 63 s on 16 vCPUs (Intel Xeon)."]}}